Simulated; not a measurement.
{"formula": "CrHfTaO6", "space_group": "P4_2nm", "property": "phonon spectrum", "method": {"name": "harmonic phonons by finite displacements in r²SCAN+U", "program": "The DFT code for the forces and phonopy 4.13 for the interpolation, with our own scripts for the force constants and sums", "known_error": "In our tests of r²SCAN on magnetic insulators, mostly with a U, the highest optical frequency at Γ, without any longitudinal shift, was typically 1% from the measured one and at worst 35% (17 crystals), and the entropy, which lacks the spins' part, up to 22% too low (4)."}, "notes": ["The force constants are from frozen waves at 8 distinct wavevectors, on a superlattice that is at least 9 Å across.", "Its magnetic state has less symmetry than its space group, as has any distortion that comes with it, which can split modes, and where it makes two kinds of one named point, the softer is listed.", "The LO–TO splitting is from Born charges and ε∞ found by perturbation theory with PBEsol+U, on the crystal as relaxed in PBEsol+U, with a U of 2.8 eV on Cr, so the longitudinal modes and the highest frequency are less sure than the rest.", "On a superlattice under 10 Å across the displacements may be off by 5% or more, since it has few of the long waves on which they rest.", "The sums over the modes are given whether or not the crystal survives to each temperature, and leave out anharmonicity, thermal expansion and the spins' part.", "An instability between the calculated wavevectors could be missed, as could a weak one to a uniform strain.", "The Debye temperature is that of a Debye spectrum with the same mean frequency, and can lie far from the usual one, which rests on the sound waves.", "The dispersion's lines are in the reciprocal axes of the conventional cell, and run from Γ up to the wave that doubles the primitive cell. A point with * is interpolated, which is least sure for the lowest branches, and can make a real mode imaginary. At ζ = 0 the longitudinal modes have their shift for that direction. On a superlattice under 10 Å across, a low mode with * can be off by half or more, as one was in our test of HfVGe. The moments make some equivalent directions unlike. Each line is only one of those, and its indices don't say which.", "The values leave out spin–orbit coupling.", "The remaining notes are on the crystal's structure and ground state.", "In our tests on oxides, the gap in r²SCAN with a U missed measured ones by 0.5 eV on average, and was about as often too wide as too narrow.", "r²SCAN+U can choose the wrong magnetic order, or give one to a crystal that really has none."], "structure": {"cell": {"a": 4.713, "c": 9.266}, "sites": [["Cr", "2a", 0, 0, 0], ["Hf", "2a", 0, 0, 0.3308], ["Ta", "2a", 0, 0, 0.6659], ["O", "4c", 0.189, 0.189, 0.8325], ["O", "4c", 0.1984, 0.1984, 0.5078], ["O", "4c", 0.2003, 0.2003, 0.162]], "relaxed_in": "r²SCAN+U (U = 1 eV on Cr)", "starting_structure": "a calculated one from the Alexandria database"}, "values": {"has_imaginary_modes": false, "highest_frequency_cm-1": 837, "optical_frequencies_at_gamma_cm-1": [59, 59, 124, 137, 137, 137, 170, 170, 212, 218, 225, 225, 230, 242, 269, 269, 278, 287, 287, 320, 322, 322, 332, 332, 342, 379, 386, 417, 417, 420, 437, 448, 448, 479, 479, 493, 493, 529, 540, 546, 546, 569, 570, 584, 633, 654, 664, 698, 720, 809, 837], "frequencies_at_zone_boundary_cm-1": {"Z": [49, 49, 59, 59, 121, 121, 124, 124, 163, 163, 169, 169, 194, 194, 238, 238, 255, 255, 293, 293, 298, 298, 322, 322, 329, 329, 338, 338, 408, 408, 422, 422, 452, 452, 473, 473, 475, 475, 493, 493, 545, 545, 570, 570, 570, 570, 644, 644, 667, 667, 724, 724, 825, 825], "M": [51, 51, 73, 73, 96, 96, 138, 138, 155, 155, 221, 221, 229, 229, 249, 249, 258, 258, 276, 276, 281, 281, 324, 324, 327, 327, 340, 340, 370, 370, 394, 394, 441, 441, 464, 464, 490, 490, 496, 496, 503, 503, 514, 514, 549, 549, 576, 576, 697, 697, 765, 765, 812, 812], "A": [54, 54, 78, 78, 117, 117, 130, 138, 178, 178, 196, 198, 225, 225, 247, 247, 251, 251, 259, 261, 272, 288, 316, 330, 341, 343, 352, 352, 377, 377, 415, 431, 436, 436, 452, 473, 474, 474, 482, 482, 503, 503, 512, 534, 544, 544, 578, 578, 687, 705, 765, 773, 808, 810], "X": [78, 78, 108, 108, 133, 133, 135, 135, 141, 141, 178, 178, 224, 224, 241, 241, 256, 256, 285, 285, 302, 302, 318, 318, 332, 332, 342, 342, 390, 390, 400, 400, 439, 439, 453, 453, 481, 481, 521, 521, 531, 531, 567, 567, 604, 604, 611, 611, 679, 679, 741, 741, 813, 813], "R": [86, 86, 102, 102, 130, 130, 138, 138, 155, 155, 190, 190, 210, 210, 229, 229, 257, 257, 280, 280, 304, 304, 310, 310, 327, 327, 347, 347, 388, 388, 424, 424, 444, 444, 456, 456, 483, 483, 497, 497, 541, 541, 567, 567, 599, 599, 615, 615, 676, 676, 749, 749, 806, 806]}, "dispersion_cm-1": {"(ζ, 0, 0)": {"ζ = 0": [0, 0, 0, 59, 59, 124, 137, 137, 137, 170, 172, 212, 218, 225, 230, 242, 253, 269, 272, 278, 287, 297, 320, 322, 329, 332, 342, 374, 379, 386, 417, 420, 421, 437, 448, 448, 479, 485, 493, 522, 529, 540, 546, 565, 569, 584, 633, 654, 664, 698, 720, 751, 809, 837], "ζ = 1/4*": [57, 69, 77, 86, 100, 121, 130, 139, 152, 157, 163, 198, 206, 230, 234, 247, 260, 272, 276, 284, 287, 311, 319, 322, 327, 328, 331, 360, 375, 392, 408, 425, 430, 435, 449, 453, 481, 481, 510, 527, 533, 535, 537, 559, 577, 603, 625, 639, 679, 691, 711, 760, 803, 831], "ζ = 1/2": [78, 78, 108, 108, 133, 133, 135, 135, 141, 141, 178, 178, 224, 224, 241, 241, 256, 256, 285, 285, 302, 302, 318, 318, 332, 332, 342, 342, 390, 390, 400, 400, 439, 439, 453, 453, 481, 481, 521, 521, 531, 531, 567, 567, 604, 604, 611, 611, 679, 679, 741, 741, 813, 813]}, "(ζ, ζ, 0)": {"ζ = 0": [0, 0, 0, 59, 59, 124, 137, 137, 137, 170, 172, 212, 218, 225, 230, 242, 253, 269, 272, 278, 287, 297, 320, 322, 329, 332, 342, 374, 379, 386, 417, 420, 421, 437, 448, 448, 479, 485, 493, 522, 529, 540, 546, 565, 569, 584, 633, 654, 664, 698, 720, 751, 809, 837], "ζ = 1/4*": [59, 67, 70, 91, 109, 130, 135, 136, 142, 168, 186, 189, 218, 221, 239, 257, 262, 262, 274, 278, 295, 303, 314, 314, 323, 329, 340, 374, 374, 381, 395, 416, 433, 435, 451, 458, 481, 486, 505, 512, 518, 529, 542, 550, 577, 590, 604, 608, 679, 697, 731, 774, 807, 825], "ζ = 1/2": [51, 51, 73, 73, 96, 96, 138, 138, 155, 155, 221, 221, 229, 229, 249, 249, 258, 258, 276, 276, 281, 281, 324, 324, 327, 327, 340, 340, 370, 370, 394, 394, 441, 441, 464, 464, 490, 490, 496, 496, 503, 503, 514, 514, 549, 549, 576, 576, 697, 697, 765, 765, 812, 812]}, "(0, 0, ζ)": {"ζ = 0": [0, 0, 0, 59, 59, 124, 137, 137, 137, 170, 170, 212, 218, 225, 225, 234, 242, 269, 269, 287, 287, 320, 322, 322, 331, 331, 337, 342, 386, 417, 417, 420, 437, 448, 448, 479, 479, 493, 493, 527, 540, 546, 546, 569, 569, 584, 633, 649, 662, 664, 718, 720, 810, 837], "ζ = 1/4*": [32, 32, 60, 60, 67, 129, 129, 135, 144, 169, 169, 190, 199, 220, 231, 231, 262, 262, 266, 290, 290, 322, 322, 327, 328, 330, 330, 339, 395, 417, 419, 420, 448, 450, 450, 476, 476, 493, 493, 505, 545, 545, 556, 570, 570, 579, 636, 649, 664, 666, 721, 723, 814, 833], "ζ = 1/2": [49, 49, 59, 59, 121, 121, 124, 124, 163, 163, 169, 169, 194, 194, 238, 238, 255, 255, 293, 293, 298, 298, 322, 322, 329, 329, 338, 338, 408, 408, 422, 422, 452, 452, 473, 473, 475, 475, 493, 493, 545, 545, 570, 570, 570, 570, 644, 644, 667, 667, 724, 724, 825, 825]}}, "density_of_states": {"bin_width_cm-1": 50, "percent_of_modes": [0, 7, 8, 7, 7, 10, 11, 6, 7, 9, 8, 6, 3, 3, 2, 2, 4]}, "mean_frequency_cm-1": 379, "mean_frequency_by_element_cm-1": {"Cr": 307, "Hf": 153, "Ta": 174, "O": 463}, "debye_temperature_of_the_mean_frequency_K": 727, "widest_gap_cm-1": 28, "branch_groups": [{"branches": 48, "range_cm-1": [0, 654], "kinetic_energy_percent": {"O": 63, "Hf": 12, "Ta": 12, "Cr": 12}}, {"branches": 2, "range_cm-1": [662, 705], "kinetic_energy_percent": {"O": 98}}, {"branches": 2, "range_cm-1": [711, 775], "kinetic_energy_percent": {"O": 95}}, {"branches": 2, "range_cm-1": [803, 837], "kinetic_energy_percent": {"O": 98}}], "zero_point_energy_meV_per_atom": 70.5, "vibrational_free_energy_meV_per_atom": {"50 K": 70, "100 K": 69, "200 K": 61, "298 K": 46, "600 K": -36, "1000 K": -198}, "vibrational_entropy_J_per_K_mol_atoms": {"50 K": 1.1, "100 K": 4.2, "200 K": 11.4, "298 K": 18.0, "600 K": 32.8, "1000 K": 44.9}, "isochoric_heat_capacity_J_per_K_mol_atoms": {"50 K": 2.5, "100 K": 6.9, "200 K": 14.4, "298 K": 18.6, "600 K": 22.9, "1000 K": 24.2}, "isochoric_specific_heat_at_298_K_J_per_g_K": 0.329, "mean_on_site_force_constant_N_per_m": {"Cr": 324, "Hf": 345, "Ta": 456, "O": 231}, "rms_displacement_along_one_axis_at_298_K_Å": {"Cr": 0.055, "Hf": 0.062, "Ta": 0.057, "O": 0.071}, "rms_displacement_along_one_axis_at_0_K_Å": {"Cr": 0.035, "Hf": 0.029, "Ta": 0.027, "O": 0.053}, "rms_displacement_by_axis_at_298_K_Å": {"Cr": {"c": 0.051, "perpendicular to c": 0.056}, "Hf": {"c": 0.054, "perpendicular to c": 0.065}, "Ta": {"c": 0.052, "perpendicular to c": 0.059}, "O": {"c": 0.065, "perpendicular to c": 0.074}}}, "ground_state": {"method": "r²SCAN+U", "program": "dft", "energy_above_hull_meV_per_atom": 23, "magnetic_order": "antiferromagnetic"}, "notes_on_the_results": {"notes": ["The optical frequencies at Γ are without the shift of the longitudinal modes, which takes none above the highest.", "The zone's boundary is listed only where a wave doubles the cell. The softest mode there has 52% of its kinetic energy on Hf and 37% on Ta, and moves the atoms mostly perpendicular to c. Hf moves furthest.", "The forces are those of its calculated antiferromagnetic order at 0 K."]}, "run_times": {"this_property": ["r²SCAN+U single point, 245 runs (spin-polarised): from 15 s (36 atoms, 32 k-points) to 1.7 min (72 atoms, 16 k-points) on 16 vCPUs, summing to 2.9 h.", "PBEsol+U single point (36 atoms, 24 k-points, spin-polarised): 34 s on 4 vCPUs (AMD EPYC).", "PBEsol+U single point (36 atoms, 90 k-points, spin-polarised): 43 s on 16 vCPUs (AMD EPYC).", "PBEsol+U relaxation (36 atoms, 24 k-points, spin-polarised, 6 steps): 27 s on 16 vCPUs (AMD EPYC).", "PBEsol+U single point with band energies, 3 runs (36 atoms, 90 k-points, spin-polarised): from 53 s (bands at 39 k-points) to 96 s (bands at 67 k-points) on 16 vCPUs (AMD EPYC), summing to 3.5 min.", "PBEsol+U DFPT permittivity and Born charges with their ground state (36 atoms, 32 k-points, further k-points of its own for the field's response, spin-polarised): 71 s on 16 vCPUs (AMD EPYC).", "phonopy, phonon spectrum and thermal properties from given force constants (18 atoms): 14 s on 4 vCPUs (Intel Xeon).", "phonopy, phonon density of states from given force constants (18 atoms): 6 s on 4 vCPUs (Intel Xeon).", "phonopy, phonon dispersion from given force constants (18 atoms): 3 s on 4 vCPUs (Intel Xeon).", "Together these used 49 vCPU-hours."]}}